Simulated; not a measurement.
{"property": "XPS core-level shifts at a defect", "host": "zinc-blende CdTe", "formula": "CdTe", "space_group": "F-43m", "defect": "Sn on a site of Cd", "symbol": "Sn_Cd(0)", "charge": 0, "series": ["Core-level shifts of the host's atoms around a guest on a site of Cd in zinc-blende CdTe"], "method": "Every value is calculated by DFT, and not measured, in the plane-wave PAW program VASP 6.6.1. The cell has 216 sites, on a lattice from r²SCAN in our DFT code, with one mean-value k-point, a cutoff of 320 eV and the PAW files Cd, Sn_d and Te_GW. The start is the lowest state of this charge in an earlier search of many sites, shapes and spins, in r²SCAN and HSE06. Its relaxation is in the meta-GGA r²SCAN, as a closed shell. That state's bonds, charges and core levels are used to choose at most three atoms, within 5.5 Å of the defect. On that structure, r²SCAN, the screened hybrid HSE06 and the GGA PBEsol give each one's binding energy as the difference of two total energies (ΔSCF), without and with a whole core hole. Its electron leaves the cell, the valence electrons relax, and the atoms and the other core electrons are held. The hole has no spin, and there is no spin–orbit coupling. Such an energy holds a constant of the PAW file, so only its shift is given, from a reference in the same supercell. Our own code aligns each cell with the perfect one by its far atoms' core levels, and takes out the potential of a charged defect's images, as Kumagai and Oba's point charges (Phys. Rev. B 89, 195205) in the crystal's calculated static permittivity. Bader charges are from critic2, with the smooth valence density summed in the whole density's basins, so they can differ from all-electron ones. The warm-ups start from neutral atoms' density, which in a charged cell draws a harmless warning from VASP's mixer (BRMIX).", "definitions": "A positive shift is to a higher binding energy. It's that between two peaks of one sample, with one Fermi level, in the limit of few defects. A defect that moves the Fermi level also moves all the peaks together, which isn't counted. A charged defect's own potential is counted, with no screening by free carriers or by a nearby defect of the other sign. The initial-state part is from the Kohn–Sham core level in the ground state, and the screening part is the rest, which is negative where the electrons screen the hole better than at the reference. The final state is the one that an SCF with a closed shell reached, and there are no satellites, widths or intensities. Few atoms lie beside a dilute defect, so a shift doesn't show that its peak could be seen. A small v is a vacancy.", "lab_check": "This method missed its lab check, whose mark was a mean miss of 25%. On 36 shifts of a host's atom with one or two known bonds changed, r²SCAN's mean miss was 0.63 eV, or 56% of the measured shifts' mean size (59% in HSE06 and 52% in PBEsol). Of the 34 that were measured at 0.3 eV or more, it gave 33 the right sign and 1 almost no shift, but it gave the smaller shift of Si–H in silicon the wrong sign. All are lines of O, C, Si, Ge or As, so no metal's line was checked, and none was measured at a lone defect in a bulk crystal. They are of the same bond at a surface, at an interface or in a film, where its strain, screening and charge differ. Our shift was too large in 13 of the 14 where our defect was charged (mostly O–H), and too small in 15 of the 22 where it was neutral. On 6 shifts between two forms of a guest, mostly in heavily doped or implanted samples, r²SCAN's mean miss was 2.55 eV (89%), with every sign right. Most of that miss is from two shifts in SiO₂ between forms of opposite charge, which it made about 2.5 times too large.", "known_error": "In our tests in r²SCAN, a cell about twice as large moved 35 shifts at 16 charged defects by a mean 0.02 eV (1.5% of their mean size) and at most 0.08, and 12 shifts at 6 neutral ones by a mean 0.04 eV (6%) and at most 0.15, at a deep defect in silicon. A cutoff of 600 eV with harder PAW files for the light elements moved 20 shifts by a mean 0.01 eV (0.7%). Like atoms' core levels in the perfect cells differ by up to 0.04 eV, and mostly by under 0.01, so a shift of under 0.1 eV means little. Searching 47 defects again, with three times the random moves, found a state that was over 0.1 eV lower at 5 of their 154 stable charges (3%), all in oxides.", "notes": ["Sn's own line isn't given, as this defect is the reference for Sn's other forms in this crystal."], "lines": [{"line": "Te 3d", "atom": "Te5", "which": "the Te whose bonds the defect changes most, or one of several such, which is on or near a site of its own, 3.1 Å from the nearest part of the defect", "neighbours_in_r²SCAN": "3 Cd at 2.83 Å and 1 Sn at 3.06 Å", "Bader_charge_in_r²SCAN_e": -0.62, "against": "the line of Te in the perfect crystal", "shift_eV": {"r²SCAN": -0.26, "HSE06": -0.27, "PBEsol": -0.22}, "agreement_between_methods": "The three methods agree on the sign. They span 0.05 eV, or 20% of their mean size.", "parts_in_r²SCAN_eV": {"initial_state": -0.12, "screening": -0.14}, "alignment_and_images_included_in_r²SCAN_eV": 0.03, "reference_sites_in_r²SCAN": [{"neighbours": "4 Cd at 2.84 Å", "Bader_charge_e": -0.6}]}, {"line": "Cd 3d", "atom": "Cd17", "which": "of the Cd at and around the defect, the one with the largest initial-state shift, which is on or near a site of its own, 4.7 Å from the nearest part of the defect", "neighbours_in_r²SCAN": "4 Te at 2.83 to 2.84 Å", "Bader_charge_in_r²SCAN_e": 0.6, "against": "the line of Cd in the perfect crystal", "shift_eV": {"r²SCAN": 0.0, "HSE06": 0.0, "PBEsol": 0.01}, "agreement_between_methods": "The three methods agree that it's within 0.1 eV of zero. They span 0.01 eV.", "parts_in_r²SCAN_eV": {"initial_state": 0.02, "screening": -0.02}, "alignment_and_images_included_in_r²SCAN_eV": 0.03, "reference_sites_in_r²SCAN": [{"neighbours": "4 Te at 2.84 Å", "Bader_charge_e": 0.6}]}], "structure_in_r²SCAN": {"shape": "One Sn lies on a 4-fold site of Cd, with 4 Te at 3.05 to 3.06 Å.", "largest_force_eV_per_Å": 0.03, "triplet_above_the_closed_shell_at_this_structure_and_k_point_eV": 1.07, "nearest_and_most_shifted_atoms": {"columns": "atom, x, y and z (Å from the defect's middle), Bader charge (e), and initial-state shift (eV; Cd 3d and Te 3d) from its own site in the perfect crystal, or for one of the defect's own atoms from its reference", "rows": ["Sn1 0.000 0.000 0.000 +0.71 –", "Te2 -1.759 1.759 -1.761 -0.62 -0.06", "Te3 -1.819 -1.739 1.735 -0.62 -0.11", "Te4 1.742 1.819 1.741 -0.62 -0.12", "Te5 1.742 -1.740 -1.822 -0.62 -0.12", "Cd6 3.295 0.035 3.291 +0.59 +0.01", "Cd7 3.293 -3.293 -0.038 +0.59 +0.01", "Cd8 -0.035 -3.294 3.292 +0.59 +0.01", "Cd9 -3.365 0.030 3.311 +0.59 +0.01", "Cd10 -0.030 3.366 3.310 +0.59 +0.01", "Cd11 -3.365 -3.312 -0.033 +0.59 +0.01", "Cd12 3.313 3.367 -0.031 +0.59 +0.01", "Cd13 -0.029 -3.313 -3.368 +0.59 +0.01", "Cd14 3.313 0.031 -3.369 +0.59 +0.01", "Cd15 -3.343 3.343 -0.017 +0.59 +0.02", "Cd16 -3.344 0.014 -3.345 +0.59 +0.02", "Cd17 -0.015 3.345 -3.345 +0.60 +0.02", "Te18 1.612 -4.886 1.609 -0.60 +0.03", "Te19 4.886 -1.611 1.610 -0.60 +0.03", "Te20 -1.667 1.668 4.892 -0.60 +0.03", "Te21 -1.667 -4.894 -1.670 -0.60 +0.03"]}, "primitive_cell_Å": ["3.2787 -3.2787 0.0000", "-3.2787 0.0000 -3.2787", "3.2787 3.2787 0.0000"], "supercell_matrix": [[-3, -6, -3], [-3, 0, 3], [-3, 0, -3]], "nearest_image_Å": 19.7}, "run_times": ["r²SCAN relaxation in VASP, with core levels and a triplet's single point (216 atoms): 3,583 s on 16 vCPUs (AMD EPYC).", "r²SCAN relaxation of the perfect cell in VASP, with core levels (216 atoms): 1,719 s on 16 vCPUs (AMD EPYC).", "r²SCAN single point in VASP, and its Bader charges in critic2, 2 runs (216 atoms): 1,533 to 2,111 s each on 16 vCPUs (AMD EPYC, Intel Xeon).", "r²SCAN single points without a core hole and with each, in VASP, from a semilocal warm-up, 3 runs (216 atoms): 1,744 to 4,147 s each on 16 vCPUs (AMD EPYC, Intel Xeon).", "HSE06 single point without a core hole, in VASP, from a semilocal warm-up, 2 runs (216 atoms): 5,432 to 7,592 s each on 16 vCPUs (AMD EPYC, Intel Xeon).", "HSE06 single point with a core hole, in VASP, from a semilocal warm-up, 4 runs (216 atoms): 4,794 to 8,454 s each on 16 vCPUs (AMD EPYC, Intel Xeon).", "PBEsol single points without a core hole and with each, in VASP, from a semilocal warm-up, 3 runs (216 atoms): 1,318 to 2,066 s each on 16 vCPUs (AMD EPYC, Intel Xeon).", "PBEsol single point without a core hole, in VASP, from a semilocal warm-up (216 atoms): 646 s on 16 vCPUs (Intel Xeon)."]}